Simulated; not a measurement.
{"formula": "CuRh2Se4", "space_group": "Fd-3m", "property": "core-level shift in X-ray photoemission", "of": {"line": "Se 3d", "reference": "2H-NbSe₂, in space group 194"}, "method": {"name": "r²SCAN without spin–orbit coupling, with a core electron lifted to the Fermi level on one atom in a supercell of 56 atoms, and the valence electrons relaxed (ΔSCF). Our own script subtracts the reference crystal's result", "program": "VASP 6.6.1", "known_error": "In our tests on 43 lines of metals it missed the measured shifts by 0.3 eV on average, and Pd's and Pt's in intermetallics were about 0.6 too high."}, "notes": ["A positive shift is a higher binding energy than the reference's. The initial-state part is from the level's depth in the ground state, and the screening part is positive where the hole is screened less well than in the reference. Satellites, vibrations and surfaces are left out.", "The level's depth is from the crystal's own cell, and the screening part from two runs of the supercell with the same settings, with the hole and without. There the hole's atom is a species of its own, and the others may have softer PAW files.", "The reference was calculated at its measured structure."], "values": {"binding_energy_from_the_fermi_level_eV": 53.7, "binding_energy_shift_eV": 0.6, "initial_state_part_eV": 0.84, "screening_part_eV": -0.24, "counted_from": "the Fermi level", "reference_counted_from": "the Fermi level"}, "structure": {"origin_choice": 2, "cell": {"a": 10.303}, "sites": [["Cu", "8a", 0.125, 0.125, 0.125], ["Rh", "16d", 0.5, 0.5, 0.5], ["Se", "32e", 0.259, 0.259, 0.259]], "relaxed_in": "r²SCAN", "starting_structure": "a calculated one from the Materials Project"}, "ground_state": {"method": "r²SCAN", "program": "our DFT code", "energy_above_hull_meV_per_atom": 0, "magnetic_order": "none"}, "run_times": {"this_property": ["VASP, r²SCAN ground state with its core levels, 2 runs: 56 s (6 atoms, 784 k-points) and 2.0 min (14 atoms, 7×7×7 k-mesh) on 16 vCPUs (AMD EPYC).", "VASP, r²SCAN ΔSCF core-level binding energy from a ground state and a core-hole run, 2 runs (3×3×3 k-mesh): 8.9 min (56 atoms) and 11 min (54 atoms) on 16 vCPUs (AMD EPYC).", "Together these used 6.2 vCPU-hours.", "Its runs, timed or not, include those on its reference."]}}